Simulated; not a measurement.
{"formula": "C11H18N2Sn", "space_group": "P-1", "property": "Mössbauer parameters", "of": {"nucleus": "119Sn"}, "method": {"name": "r²SCAN+rVV10", "program": "dft", "known_error": "In our tests its isomer shifts missed 27 measured ones by 0.12 mm/s on average, and its splittings were typically a quarter off, and too large for tin(II)."}, "notes": ["The parameters are for atoms at rest. Velocities are for the γ ray of 23.87 keV. The splitting has the sign of eQVzz, for the excited level's tabulated quadrupole moment Q of −132 mb (Stone, IAEA, INDC(NDS)-0833, 2021).", "The isomer shift is against CaSnO₃ or SnO₂, from the density at the nucleus by a straight line that is fitted to the measured shifts of 27 sites. How well it ranks similar crystals hasn't been tested.", "Spin–orbit coupling is left out, which can move the gradients at and beside Sn. In our tests it moved some heavy elements' by next to nothing, and Bi's in Bi₂Se₃ by over half.", "The remaining notes are on the crystal's structure and ground state.", "In a crystal of molecules, the gap in r²SCAN+rVV10 was typically 35 to 45% narrower than by G₀W₀ in our tests."], "values": {"sites": {"Sn": {"isomer_shift_mm_per_s": 1.02, "quadrupole_splitting_mm_per_s": -1.86, "Vzz_1e21_V_per_m2": 20.8, "asymmetry": 0.71, "Vzz_axis": "at 78° to its shortest bond (to N)"}}}, "structure": {"cell": {"a": 7.431, "b": 8.918, "c": 8.959, "alpha": 105.14, "beta": 90.98, "gamma": 100.27}, "sites": [["N", "2i", 0.0928, 0.3871, 0.435], ["N", "2i", 0.2513, 0.29, 0.7057], ["H", "2i", 0.0341, 0.2441, 0.1349], ["H", "2i", 0.0463, 0.1373, 0.7816], ["H", "2i", 0.0796, 0.623, 0.0947], ["H", "2i", 0.0479, 0.1039, 0.5782], ["H", "2i", 0.1986, 0.735, 0.2729], ["H", "2i", 0.1779, 0.0329, -0.0146], ["H", "2i", 0.2388, 0.5417, 0.1859], ["H", "2i", 0.2165, 0.0424, 0.6801], ["H", "2i", 0.2469, 0.3589, 0.9485], ["H", "2i", 0.2674, 0.7835, 0.7721], ["H", "2i", 0.2843, 0.6853, 0.9189], ["H", "2i", 0.4246, 0.6547, 0.7591], ["H", "2i", 0.407, 0.9259, 0.1125], ["H", "2i", 0.4251, 0.2559, 0.8793], ["H", "2i", 0.4396, 0.4548, 0.8719], ["H", "2i", 0.4571, 0.4089, 0.6012], ["H", "2i", 0.4931, 0.0448, 0.3937], ["H", "2i", 0.4943, 0.2231, 0.6156], ["Sn", "2i", 0.0731, 0.4874, 0.6677], ["C", "2i", 0.1354, 0.6161, 0.2056], ["C", "2i", 0.1354, 0.2016, 0.1937], ["C", "2i", 0.1341, 0.1343, 0.6852], ["C", "2i", 0.1773, 0.2704, 0.3554], ["C", "2i", 0.216, 0.0808, 0.1085], ["C", "2i", 0.2891, 0.6737, 0.7948], ["C", "2i", 0.3135, 0.2099, 0.4242], ["C", "2i", 0.3428, 0.0194, 0.1793], ["C", "2i", 0.3461, 0.3429, 0.8602], ["C", "2i", 0.389, 0.2856, 0.5877], ["C", "2i", 0.3889, 0.0859, 0.3366]], "relaxed_in": "r²SCAN+rVV10", "starting_structure": "a measured one from the Crystallography Open Database"}, "ground_state": {"method": "r²SCAN+rVV10", "program": "dft", "energy_above_hull_meV_per_atom": 145, "magnetic_order": "none"}, "notes_on_the_results": {"notes": ["By Löwdin's projections, Sn's valence shell holds 1.02 s and 1.71 p electrons, of which the p orbital along the axis of Vzz holds 0.50 electrons, and the two across it 0.60 each on average. These counts move charge from anions to cations, so they compare only between sites with like neighbours, and to about 0.03 electron. In our tests an imbalance of under 0.2 electron followed the gradient poorly. In a few test crystals an s electron was worth about +3.6 mm/s of shift, and a p electron −0.4."]}, "run_times": {"this_property": ["r²SCAN+rVV10 single point with electric field gradients (64 atoms, 75 k-points): 21 s on 16 vCPUs (AMD EPYC).", "r²SCAN+rVV10 single point (64 atoms, 75 k-points): 40 s on 16 vCPUs (AMD EPYC).", "Together these used 16 vCPU-minutes."]}}